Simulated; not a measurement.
{"formula": "BaLaCo4P4", "space_group": "P4/mmm", "property": "relaxed structure and formation energy", "method": {"name": "r²SCAN", "program": "dft", "known_error": "On magnetic metals in our tests, it missed measured formation enthalpies by 0.08 eV per atom and volumes by 2% on average. Its competing phases and elements may have used one too. Put on one zero, their energies agreed within 0.13 meV per atom in nine of ten, but about one magnetic run in fifty ended in another state."}, "notes": ["A learned potential took the relaxation's first steps, and DFT finished it. No distortion of lower symmetry was looked for, except any that an order of spins or orbitals brings, so the crystal may be unstable against one.", "The hull is built from a list of measured and predicted phases of these elements, in the same method. Most of those were relaxed by a learned potential and then loosely by DFT, which in a few left the potential's cell as it was.", "In our tests the cohesive energies of 22 transition metals missed by 0.4 eV per atom on average, and a compound carries its elements' errors in proportion.", "The states at the Fermi level are averaged over about 0.1 eV.", "A label such as P1 counts that element's sites, in the structure's order.", "Our list of phases has no other structure of this formula, so none was compared.", "r²SCAN puts the magnetic metals Cr, Fe and Co too low in energy beside many of their compounds, so one that has been made can seem unstable, most of all where that element is among its competing phases. In our tests, the formation energies of CoSb, Co₂P, Zr₂Co, HfCo₂, FeGe, FeSi and Cr₃Si lay about 0.1 to 0.2 eV per atom above measured ones, but those of Pt's alloys with Cr or Fe (CrPt₃, FePt, FePt₃ and Fe₃Pt) lay about as far below.", "r²SCAN can give a metal moments that are too large, or that the real one lacks, and can choose the wrong order."], "caution": "Some of these results are doubtful; see the notes after them.", "structure": {"cell": {"a": 3.805, "c": 11.701}, "sites": [["Ba", "1a", 0, 0, 0], ["La", "1d", 0.5, 0.5, 0.5], ["Co", "4i", 0, 0.5, 0.2637], ["P", "2g", 0, 0, 0.3576], ["P", "2h", 0.5, 0.5, 0.1693]], "relaxed_in": "r²SCAN", "before_relaxation": {"source": "a calculated one, made by putting other elements into a structure from the Materials Project or the Crystallography Open Database and relaxing it with the learned potential PET-OMat", "space_group": "P4/mmm", "cell": {"a": 3.782, "c": 11.865}, "sites": [["Ba", "1a", 0, 0, 0], ["La", "1d", 0.5, 0.5, 0.5], ["Co", "4i", 0, 0.5, 0.2631], ["P", "2g", 0, 0, 0.3606], ["P", "2h", 0.5, 0.5, 0.1659]]}}, "values": {"formation_energy_eV_per_atom": -0.929, "energy_above_hull_meV_per_atom": 6, "cohesive_energy_eV_per_atom": 4.77, "band_gap_eV": 0.0, "states_at_fermi_level_per_eV_per_atom": 0.46, "unenhanced_sommerfeld_coefficient_mJ_per_K2_per_mol_of_atoms": 1.09, "density_g_per_cm3": 6.23, "volume_Å3_per_atom": 16.94, "magnetic_order": "antiferromagnetic", "kind_of_order_is_decided_in_this_method": false, "net_moment_μB_per_formula_unit": 0.0, "dimensions_of_bonding": 3, "is_polar": false, "nearest_neighbours_Å": {"Co–P": 2.2, "La–P": 3.17, "Ba–P": 3.34}, "neighbours": {"Ba": "8 P at 3.34 Å [BaP₈ cube]", "La": "8 P at 3.17 Å, 8 Co at 3.36 Å and 4 La at 3.81 Å [LaP₈ cube; 2 more P at 3.87 Å]", "Co": "4 P at 2.20 Å, 4 Co at 2.69 Å and 2 La at 3.36 Å [CoP₄ tetrahedron, angles 105 to 120°]", "P1": "4 Co at 2.20 Å and 4 La at 3.17 Å", "P2": "4 Co at 2.20 Å and 4 Ba at 3.34 Å"}, "shortest_distances_of_other_pairs_Å": {"Ba–Co": 3.63, "Ba–Ba": 3.81}, "lowest_mixture_of_other_formulas": [{"formula": "BaCo2P2", "space_group": "I4/mmm", "share_of_atoms": 0.5, "formation_energy_eV_per_atom": -0.859, "structure_is_by_analogy": true}, {"formula": "LaCo2P2", "space_group": "I4/mmm", "share_of_atoms": 0.5, "formation_energy_eV_per_atom": -1.01, "structure_is_from": "the Materials Project"}], "energy_above_that_mixture_meV_per_atom": 6}, "notes_on_the_results": {"notes": ["Through its 8 P, Ba shares faces with 4 Ba, edges with 4 Ba and 8 Co, and corners with 16 Co. Through its 8 P, La shares faces with 4 La, edges with 4 La and 8 Co, and corners with 16 Co. Through its 4 P, Co shares edges with 2 Ba, 2 La and 4 Co, and corners with 4 Ba, 4 La and 4 Co (Co–P–Co 120°).", "The formation energy is relative to bcc Ba, double hcp La, ferromagnetic fcc Co (lower in r²SCAN than its usual form) and black P (measured enthalpies usually start from red P or else from white P, which lies higher).", "The magnetic order is undecided, since the lowest states are too close to rank with confidence."]}, "run_times": {"relaxation_and_ground_state": ["r²SCAN single point, 5 runs (10 atoms): from 8 s (256 k-points, light settings) to 25 s (256 k-points, spin-polarised, light settings) on 4 vCPUs (AMD EPYC), summing to 75 s.", "r²SCAN single point, 11 runs (spin-polarised): from 10 s (20 atoms, 128 k-points, light settings) to 32 s (20 atoms, 392 k-points) on 16 vCPUs (AMD EPYC), summing to 3.3 min.", "r²SCAN relaxation, 3 runs (spin-polarised): from 18 s (10 atoms, 256 k-points, 5 steps) to 44 s (20 atoms, 128 k-points, 6 steps) on 16 vCPUs (AMD EPYC), summing to 99 s.", "r²SCAN single point, 3 runs (10 atoms, 256 k-points, spin-polarised, light settings): 63 s to 3.6 min each on 4 vCPUs (AMD EPYC), summing to 6.9 min.", "r²SCAN single point, 2 runs (20 atoms, 128 k-points, spin-polarised, light settings): 21 to 25 s each on 16 vCPUs (AMD EPYC).", "r²SCAN single point with band energies (20 atoms, 392 k-points, bands at 77 k-points, spin-polarised): 52 s on 16 vCPUs (AMD EPYC).", "Together these used 2.3 vCPU-hours."]}}